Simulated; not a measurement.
{"formula": "NaLiMnO3", "space_group": "C2/m", "property": "electric field gradients and quadrupole couplings", "method": {"name": "r²SCAN+U (U = 1.7 eV on Mn)", "program": "dft", "known_error": "In our tests on 74 crystals, none a known magnet or with a U, 83 quadrupole couplings lay typically 10% from the measured ones, but small ones can be far off, and in four salts with nearly degenerate d orbitals Fe's Mössbauer splittings were mostly 1.6 to 3 times too large."}, "notes": ["The gradients are for atoms at rest. Vzz is the tensor's principal value of largest size. A coupling is the size of eQVzz/h, for the isotope's tabulated quadrupole moment Q (Stone, IAEA, INDC(NDS)-0833, 2021). A site's number counts its element's sites in the structure's order.", "The gradients are those of the magnetic state, whose order, uneven filling of the orbitals or slight distortion can give a site a gradient or an asymmetry that the structure's symmetry forbids. Where it makes a site's atoms differ, the largest is given. An NQR line leaves out the hyperfine field of that order, which would split it.", "The remaining notes are on the crystal's structure and ground state.", "In our tests on oxides, the gap in r²SCAN with a U missed measured ones by 0.5 eV on average, and was about as often too wide as too narrow.", "r²SCAN+U can choose the wrong magnetic order, or give one to a crystal that really has none."], "caution": "Some of these results are doubtful; see the notes after them.", "structure": {"cell": {"a": 5.058, "b": 8.668, "c": 5.32, "beta": 106.86}, "sites": [["Na", "4g", 0, 0.3424, 0], ["Li", "2a", 0, 0, 0], ["Li", "2d", 0, 0.5, 0.5], ["Mn", "4h", 0, 0.1673, 0.5], ["O", "4i", 0.1928, 0, 0.7133], ["O", "8j", 0.2422, 0.3239, 0.7007]], "relaxed_in": "r²SCAN+U (U = 1.7 eV on Mn)", "starting_structure": "a calculated one, made by putting other elements into a structure from the Materials Project or the Crystallography Open Database and relaxing it with the learned potential PET-OMat"}, "values": {"sites": {"Na": {"Vzz_1e21_V_per_m2": -1.27, "asymmetry": 0.38, "Vzz_axis": "at 43° to its shortest bond (to O)", "isotope": "23Na", "quadrupole_coupling_size_MHz": 3.19, "highest_NQR_line_MHz": 1.63}, "Li1": {"Vzz_1e21_V_per_m2": -0.28, "asymmetry": 0.2, "isotope": "7Li", "quadrupole_coupling_size_MHz": 0.271, "highest_NQR_line_MHz": 0.136}, "Li2": {"Vzz_1e21_V_per_m2": 0.124, "asymmetry": 0.03, "isotope": "7Li", "quadrupole_coupling_size_MHz": 0.12, "highest_NQR_line_MHz": 0.06}, "Mn": {"Vzz_1e21_V_per_m2": -1.3, "asymmetry": 0.98, "isotope": "55Mn", "quadrupole_coupling_size_MHz": 10.4, "highest_NQR_line_MHz": 2.75}, "O1": {"Vzz_1e21_V_per_m2": -6.87, "asymmetry": 0.45, "isotope": "17O", "quadrupole_coupling_size_MHz": 4.25, "highest_NQR_line_MHz": 1.23}, "O2": {"Vzz_1e21_V_per_m2": -7.41, "asymmetry": 0.44, "isotope": "17O", "quadrupole_coupling_size_MHz": 4.59, "highest_NQR_line_MHz": 1.33}}}, "ground_state": {"method": "r²SCAN+U", "program": "dft", "energy_above_hull_meV_per_atom": 15, "magnetic_order": "ferromagnetic", "kind_of_order_is_decided_in_this_method": false}, "notes_on_the_results": {"notes": ["Where the asymmetry is near 1, Vzz's sign and axis say little.", "The remaining notes are on the crystal's structure and ground state.", "The magnetic order is undecided, since the lowest states are too close to rank with confidence.", "The gap depends on the order: in r²SCAN+U and on the same k-points, another state, with opposed spins and no net moment, has a gap that is 0.26 eV wider."]}, "run_times": {"this_property": ["r²SCAN+U single point with electric field gradients (12 atoms, 8×8×8 k-mesh, spin-polarised): 37 s on 16 vCPUs (Intel Xeon)."]}}